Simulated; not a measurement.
{"formula": "Fe2P", "space_group": "P-62m", "property": "relaxed structure and ground state", "method": {"name": "r²SCANh", "program": "dft", "in_general": "The crystal is relaxed with density functional theory in a plane-wave PAW code, using r²SCANh, a hybrid of r²SCAN with a tenth of exact exchange, with spin. DFT starts from a learned potential's guess (PET-MAD or PET-OMat) where that lies near the starting structure, and from the starting structure too where the guess goes far. A few collinear magnetic orders are tried wherever a moment survives, and the relaxation keeps the starting symmetry unless such an order lowers it. All this is at 0 K, for perfectly ordered crystals, without zero-point energy, spin–orbit coupling, a Hubbard U or long-range dispersion forces. Here r²SCAN relaxes each crystal first and searches its magnetic orders. r²SCANh then relaxes it again on a coarser k-mesh, and its energy is corrected to the usual mesh by the change that r²SCAN shows between the two. That leaves an error of about 2 meV per atom in an insulator, and up to 20 in a metal. Where both functionals give a crystal no moments and a gap of over 0.15 eV, and r²SCAN shows that the coarser mesh displaces its structure, that is corrected in the same way.", "caveats": ["In a magnetic alloy or element, r²SCANh has several states of the d orbitals, and one of lower symmetry may lie below this one. In our tests in HSE06 one did in four of eight such metals, by 0.04 to 0.21 eV per atom."]}, "notes": ["r²SCANh began from r²SCAN's result, and ran on a coarser k-mesh. Its energy is corrected to the usual mesh by the change that r²SCAN shows between the two, which in a metal leaves it uncertain by 5 to 20 meV per atom."], "structure": {"cell": {"a": 6.064, "c": 3.372}, "sites": [["Fe", "3f", 0.4178, 0, 0], ["Fe", "3g", 0.7407, 0, 0.5], ["P", "1a", 0, 0, 0], ["P", "2d", "1/3", "2/3", 0.5]], "relaxed_in": "r²SCANh", "starting_structure": "a measured one from the Crystallography Open Database", "before_relaxation": {"space_group": "P-62m", "cell": {"a": 5.868, "c": 3.458}, "sites": [["Fe", "3f", 0.404, 0, 0], ["Fe", "3g", 0.745, 0, 0.5], ["P", "1a", 0, 0, 0], ["P", "2d", "1/3", "2/3", 0.5]]}}, "values": {"volume_Å3_per_atom": 11.93, "density_g_per_cm3": 6.62, "formation_energy_eV_per_atom": -0.208, "band_gap_eV": 0.0, "magnetic_order": "antiferromagnetic", "net_spin_moment_μB_per_formula_unit": 0.0, "largest_atomic_spin_moment_μB": 2.97}, "measured": ["Measured at 295 K: a = 5.868 Å and c = 3.458 Å (Fujii et al., Journal of the Physical Society of Japan, 1979; COD 9012615). The relaxed volume is 4.1% larger. In the measured cell, the relaxed fractional coordinates put every atom within 0.09 Å of its measured place."], "notes_on_the_results": {"notes": ["Relaxed Fe₂P: space group P-62m, 9 atoms in the primitive cell, 11.93 Å³ per atom, 6.62 g/cm³", "Neighbours: Fe1 has 5 P (4 at 2.48 and 1 at 2.53 Å) and 6 Fe (2 at 2.58 and 4 at 2.78 Å). Fe2 has 4 P (2 at 2.28 and 2 at 2.31 Å) and 8 Fe (2 at 2.58, 2 at 2.72 and 4 at 2.78 Å) [FeP₄ tetrahedron, angles 94 to 116°]. P1 has 9 Fe (6 at 2.31 and 3 at 2.53 Å) [PFe₉ tricapped trigonal prism]. P2 has 9 Fe (3 at 2.28 and 6 at 2.48 Å).", "Formation energy: −0.208 eV per atom, from ferromagnetic bcc Fe (space group Im-3m) and black P (space group Cmce; measured enthalpies usually start from red P or else from white P, which lies higher).", "Magnetism: antiferromagnetic, with no net moment. Spins are parallel out to 2.58 Å, and opposed in 2/3 of the Fe2–Fe2 pairs at 2.72 Å and in 2/3 of the Fe1–Fe2 pairs at 2.78 Å. The moments within atomic spheres, whose radii are about 0.4 of each atom's shortest bond and so grow with it, are Fe1 ±2.97 and ±2.82; Fe2 ±2.39 and ±2.36 μB. r²SCAN puts a state with other moments lower, but this is the lowest that r²SCANh reached. In r²SCAN itself, the best order with opposed spins lies 35 meV per Fe above parallel spins.", "A second start, with a U on the open shells, didn't converge in at least one of the states that were compared. So a lower state may have been missed, which can lie 0.2 eV per atom below this one. In a magnetic alloy or element, r²SCANh has several states of the d orbitals, and one of lower symmetry may lie below this one. In our tests in HSE06 one did in four of eight such metals, by 0.04 to 0.21 eV per atom.", "This order strains the crystal by up to 0.8% and shifts atoms by up to 0.08 Å, which is averaged out in the structure above.", "r²SCAN had relaxed the crystal to 10.95 Å³ per atom.", "Band gap (r²SCANh): none, so it is a metal. The run keeps the crystal's symmetry, so it would miss a gap that needs orbitals or charges to order."]}, "run_times": {"this_calculation": ["r²SCAN single point, 16 runs (9 atoms): from 10 s (360 k-points, light settings) to 51 s (1,500 k-points, spin-polarised) on 4 vCPUs, summing to 6.8 min.", "r²SCAN single point, 4 runs (18 atoms, spin-polarised): from 7 s (180 k-points, light settings) to 96 s (396 k-points) on 16 vCPUs (AMD EPYC), summing to 2.9 min.", "r²SCAN single point (18 atoms, 750 k-points, spin-polarised): 4 s on one H100 GPU.", "r²SCAN relaxation, 3 runs (9 atoms, spin-polarised): from 46 s (396 k-points, 10 steps) to 83 s (396 k-points, 8 steps) on 4 vCPUs (Intel Xeon), summing to 3.0 min.", "r²SCAN relaxation, 2 runs (18 atoms, spin-polarised): 44 s (210 k-points, 7 steps) and 2.0 min (294 k-points, 11 steps) on 16 vCPUs (AMD EPYC).", "r²SCAN single point, 2 runs (spin-polarised, light settings): 96 s (18 atoms, 180 k-points) and 3.0 min (9 atoms, 360 k-points) on 4 vCPUs.", "r²SCAN single point, 2 runs (18 atoms, 180 k-points, spin-polarised, light settings): 2.0 to 3.2 min each on 16 vCPUs (Intel Xeon).", "r²SCANh single point (9 atoms, 288 k-points, spin-polarised): 3.7 min on 16 vCPUs (AMD EPYC).", "r²SCANh single point, 2 runs (18 atoms, 144 k-points, spin-polarised): 16 to 20 min each on 32 vCPUs.", "r²SCANh single point, with its SCF unconverged, 2 runs (9 atoms, 288 k-points, spin-polarised): 2.4 min each on 16 vCPUs.", "r²SCANh relaxation (18 atoms, 144 k-points, spin-polarised, 10 steps): 57 min on 32 vCPUs (AMD EPYC).", "r²SCANh relaxation (9 atoms, 288 k-points, spin-polarised, 10 steps): 21 min on 16 vCPUs (Intel Xeon).", "Together these used 61 vCPU-hours and 4 s of an H100."]}}